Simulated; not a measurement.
{"film": "amorphous In–Ga oxide (In:Ga = 2:1)", "defect": "an oxygen vacancy", "method": "Plane-wave PAW DFT in VASP 6.6.1, with the potentials In_d, Ga_d_GW, Zn, O and H, at 450 eV, in a periodic amorphous cell of about 72 metal atoms, made self-consistent at the one k-point (¼, ¼, ¼). Each run begins with a rough one in PBEsol, which in a charged cell gives a BRMIX warning, as it starts from neutral atoms. Every run is a single point at a structure that r²SCAN relaxed in our DFT code, in a cell that a learned potential had quenched. A defect's structure is a minimum from a search about one site. It needn't be the lowest there, nor its charge the stable one. The cell has one defect for about 100 O, and a uniform background cancels any charge. Its O are matched to the perfect film's by the least movement, which also names any vacant site, and a distance from the defect is from the nearest of that site and its H. r²SCAN and LAK are meta-GGAs, and HSE06 is a screened hybrid. A hyperfine coupling, as ESR or ENDOR sees it, is between the cell's one unpaired electron and a nucleus, with the atoms at rest, scalar relativity and no spin–orbit coupling. It has an isotropic (Fermi contact) part and a dipolar one, and its principal values include both. The core's polarisation is included for O, and left out for the metals. The nuclear g-factors are 5.586 for ¹H, −0.758 for ¹⁷O, 1.231 for ¹¹⁵In, 1.344 for ⁶⁹Ga and 0.350 for ⁶⁷Zn, from PySCF's table. An atom's spin is that within its own sphere, so the atoms' spins add up to less than one, and H's small sphere holds only about 37% of a neutral H atom's. The spread is the share of the atoms over which the spin lies, by the participation ratio of their spins' sizes. The pattern's standard deviation is that in field of all the ESR lines together, resolved splittings included, from the couplings of all the cell's In, Ga and H, taken as those isotopes, over all directions, at a g of 2 and in a much greater field. It isn't one line's width, and where one nucleus gives most of it, ESR may see separate lines. In, Ga and Zn count as bonded to O within 2.65, 2.35 and 2.5 Å, and to H within 2.45, 2.2 and 2.25, and H to O within 1.3.", "film's_making": "The film is modelled by 8 cubic, periodic and stoichiometric cells of 180 atoms, with no surface and no hydrogen of their own. A learned potential cooled each from a melt, at 10 K/ps from 1,900 to 700 K, at no pressure. r²SCAN relaxed the cells to zero pressure, though a cube keeps a shear stress of about 1 GPa, and aged them: it put a vacancy (neutral, and +2) or a proton at each O, or a hydride beside each metal atom, relaxed, undid that and relaxed again, and kept any form that was over 0.04 eV lower with no O–O or metal–metal bond. A wider search can still find lower ones. A sputtered or ALD film isn't made so, and its structure may differ.", "known_errors": "Such a form is almost never the stable one, and many sites have none. Of about 2,100, 99% lay over the mean of the two neighbouring charges in HSE06, and a neutral H atom by 1.7 to 3.2 eV. In eight small radicals in r²SCAN, each element's largest principal values were on average within 3% of those of PySCF with all electrons. In another, whose spin lies in a p orbital of O, r²SCAN's isotropic part there was 50% too large, and HSE06's 4%. At a Zn with spin in its d shell, the core's term that is left out can exceed the isotropic coupling. In six defects' cells in r²SCAN, four k-points moved the largest isotropic coupling by at most 3%, though in three the gap closed, so a larger cell, which wasn't tried, might not hold the electron so. LAK's and HSE06's values are at r²SCAN's structure, and would differ at their own. No second code has repeated a film.", "lab_check": "Against the largest principal values at ten nuclei, of interstitial Zn in ZnSe, H in CaF₂, muonium in MgO and the radicals ZnH, GaO and InO, HSE06's median miss was 5%, with eight within 30%, which passes our bars of 15% and three quarters. r²SCAN's was 5%, and LAK's 6%. But the only Ga and In among them, in GaO and InO, were 46 and 68% too small in HSE06, 30 and 44% in r²SCAN, and 10 and 12% in LAK. We found no measured coupling of a vacancy, or in a film.", "series": "Hyperfine couplings: oxygen vacancies in amorphous In–Ga oxide (In:Ga = 2:1)", "cell": {"name": "cell 5, site 123", "atoms_with_no_defect": "In48 Ga24 O108", "side_Å": 13.2, "film's_density_g/cm³": 6.44}, "charge": "+1", "metals_about_the_vacant_site_in_the_perfect_film": "In4", "atoms_within_4_Å_of_the_defect_or_described_below,_by_their_numbers_in_this_cell,_xyz_in_Å": "the vacant site: 0.00 0.00 0.00; In 11: 0.99 -1.11 -1.43; In 8: -1.35 1.51 -0.50; O 83: 0.65 -0.33 2.08; In 16: 1.92 0.93 1.09; In 44: -1.28 -0.89 1.86; O 144: -0.06 -2.54 -0.27; O 136: 0.01 2.33 1.28; O 174: 2.68 -0.52 -0.28; O 105: -2.54 0.57 0.93; O 170: -0.48 2.69 -1.95; O 154: 1.99 0.26 -2.81; O 140: -2.65 -2.14 0.69; O 117: -2.88 0.64 -1.89; O 82: -0.65 -0.23 -3.65; Ga 63: -1.73 -3.30 -0.74; O 178: 3.02 2.31 -0.04; Ga 55: -0.60 2.31 3.09; Ga 54: -2.29 -0.74 -3.09; O 94: -2.66 -2.14 -1.92; In 4: -3.88 -0.76 -0.25; In 3: 0.40 -3.95 1.39; In 41: -2.07 4.30 -2.10", "about_this_form": ["In r²SCAN this form's highest filled level lies over the conduction edge or within 0.6 eV of it, so in a larger cell the band may take its electrons.", "The perfect film here is a lower form of the cell, to which the search for this defect led."], "electrons": "one more than O²⁻, OH⁻, H⁻ and H₂ need", "spin's_spread": {"r²SCAN": 0.071, "LAK": 0.065, "HSE06": 0.061}, "atom_with_the_most_spin_in_its_sphere": {"r²SCAN": "In 11", "LAK": "In 11", "HSE06": "In 11"}, "nuclei,_which_are_any_H_and_the_atoms_with_the_most_spin_or_contact_density": [{"nucleus": "¹¹⁵In of atom 11", "neighbours": "O at 2.11, 2.13, 2.13 and 2.19 Å; nearest metal In at 3.25 Å", "from_the_defect_Å": 2.06, "in_the_perfect_film": "O at 2.11, 2.11, 2.11, 2.14 and 2.17 Å; nearest metal Ga at 3.26 Å", "moved_from_there_Å": 0.23, "spin_in_s,_p_and_d": {"r²SCAN": "0.058 0.042 0.010", "LAK": "0.061 0.047 0.009", "HSE06": "0.066 0.043 0.010"}, "isotropic_coupling_MHz": {"r²SCAN": 1773, "LAK": 1714, "HSE06": 1841}, "principal_values_MHz": {"r²SCAN": [1723, 1727, 1867], "LAK": [1660, 1662, 1819], "HSE06": [1789, 1791, 1943]}}, {"nucleus": "¹¹⁵In of atom 8", "neighbours": "O at 2.06, 2.08, 2.14, 2.25 and 2.38 Å; nearest metal In at 3.19 Å", "from_the_defect_Å": 2.09, "in_the_perfect_film": "O at 2.07, 2.13, 2.13, 2.14, 2.24 and 2.31 Å; nearest metal In at 3.23 Å", "moved_from_there_Å": 0.05, "spin_in_s,_p_and_d": {"r²SCAN": "0.033 0.035 0.013", "LAK": "0.034 0.038 0.012", "HSE06": "0.038 0.036 0.013"}, "isotropic_coupling_MHz": {"r²SCAN": 993, "LAK": 963, "HSE06": 1034}, "principal_values_MHz": {"r²SCAN": [947, 953, 1079], "LAK": [912, 916, 1059], "HSE06": [986, 990, 1127]}}, {"nucleus": "¹⁷O of atom 144", "neighbours_(and_how_many_O_each_metal_has)": "Ga at 1.89 Å (5 O), In at 2.11 Å (4 O), In at 2.23 Å (6 O)", "from_the_defect_Å": 2.55, "in_the_perfect_film": "Ga at 1.87 Å (5 O), In at 2.11 Å (5 O), In at 2.16 Å (6 O)", "moved_from_there_Å": 0.34, "spin_in_s,_p_and_d": {"r²SCAN": "0.007 0.053 0.000", "LAK": "0.007 0.058 0.000", "HSE06": "0.007 0.052 0.000"}, "isotropic_coupling_MHz": {"r²SCAN": -61.6, "LAK": -62.9, "HSE06": -63.2}, "principal_values_MHz": {"r²SCAN": [-51.3, -51.5, -82.0], "LAK": [-52.5, -52.6, -83.6], "HSE06": [-52.7, -53.1, -83.8]}}, {"nucleus": "¹⁷O of atom 170", "neighbours_(and_how_many_O_each_metal_has)": "In at 2.06 Å (5 O), In at 2.20 Å (6 O), In at 2.27 Å (6 O)", "from_the_defect_Å": 3.36, "in_the_perfect_film": "In at 2.07 Å (6 O), In at 2.15 Å (6 O), In at 2.23 Å (6 O)", "moved_from_there_Å": 0.04, "spin_in_s,_p_and_d": {"r²SCAN": "0.004 0.053 0.000", "LAK": "0.004 0.057 0.000", "HSE06": "0.004 0.052 0.000"}, "isotropic_coupling_MHz": {"r²SCAN": -36.3, "LAK": -38.0, "HSE06": -36.3}, "principal_values_MHz": {"r²SCAN": [-26.1, -26.4, -56.4], "LAK": [-27.8, -28.0, -58.2], "HSE06": [-26.1, -26.3, -56.6]}}, {"nucleus": "¹¹⁵In of atom 3", "neighbours": "O at 2.10, 2.15, 2.19, 2.23, 2.25 and 2.27 Å; nearest metal Ga at 2.99 Å", "from_the_defect_Å": 4.2, "in_the_perfect_film": "O at 2.13, 2.16, 2.18, 2.18, 2.24 and 2.25 Å; nearest metal Ga at 2.95 Å", "moved_from_there_Å": 0.07, "spin_in_s,_p_and_d": {"r²SCAN": "0.003 0.002 0.001", "LAK": "0.003 0.002 0.001", "HSE06": "0.003 0.002 0.001"}, "isotropic_coupling_MHz": {"r²SCAN": 98, "LAK": 77, "HSE06": 89}, "principal_values_MHz": {"r²SCAN": [95, 95, 103], "LAK": [74, 75, 83], "HSE06": [86, 87, 95]}}, {"nucleus": "¹¹⁵In of atom 41", "neighbours": "O at 2.16, 2.16, 2.20, 2.23, 2.27 and 2.27 Å; nearest metal In at 3.12 Å", "from_the_defect_Å": 5.22, "in_the_perfect_film": "O at 2.16, 2.16, 2.19, 2.21, 2.23 and 2.28 Å; nearest metal In at 3.12 Å", "moved_from_there_Å": 0.01, "spin_in_s,_p_and_d": {"r²SCAN": "0.002 0.001 0.000", "LAK": "0.002 0.001 0.000", "HSE06": "0.002 0.001 0.000"}, "isotropic_coupling_MHz": {"r²SCAN": 64.9, "LAK": 49.5, "HSE06": 54.1}, "principal_values_MHz": {"r²SCAN": [63.5, 63.8, 67.4], "LAK": [48.0, 48.3, 52.2], "HSE06": [52.7, 52.9, 56.6]}}], "ESR_pattern's_standard_deviation_mT": {"whole": {"r²SCAN": 209.5, "LAK": 202.4, "HSE06": 217.5}, "without_the_nucleus_that_adds_most": {"r²SCAN": 103.8, "LAK": 99.9, "HSE06": 107.5}}, "run_times": ["r²SCAN single point with spin, and hyperfine couplings, in VASP (179 atoms): 2,659 s on 16 vCPUs (AMD EPYC).", "LAK single point with spin, and hyperfine couplings, in VASP (179 atoms): 3,870 s on 16 vCPUs (AMD EPYC).", "HSE06 single point with spin, and hyperfine couplings, in VASP (179 atoms): 3,311 s on 32 vCPUs (AMD EPYC)."]}